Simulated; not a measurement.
{"formula": "CuGeO3", "space_group": "Pmma", "property": "the electronic and static permittivities, Born charges and optical vibrations at Γ", "method": {"name": "the dielectric response, starting from the crystal as relaxed in r²SCAN+U+rVV10 (U = 3 eV on Cu)", "program": "our DFT code", "run_in": "r²SCAN+U+rVV10, with HSE06's ε∞", "by_quantity": ["birefringence: HSE06, on the structure from r²SCAN+U+rVV10, of the electrons alone, at long wavelengths; in size", "electronic permittivity: HSE06, on the structure from r²SCAN+U+rVV10", "refractive index: HSE06, on the structure from r²SCAN+U+rVV10, of the electrons alone, at long wavelengths"], "in_general": "Perturbation theory gives the electronic permittivity and, except in most magnets, the Born charges. Where it can't take the ground state's functional, another stands in. Harmonic vibrations give the ions' part. Against measurements, r²SCAN's electronic permittivity was typically 5% off (HSE06's 2%), at worst 31% high or 66% low, and the top frequency 3%. Across 120 crystals, r²SCAN's static permittivity was typically 4% off below 20, and 21% above. Our DFT code gives the electrons' response and force constants. A repeat uses VASP. Our own scripts take slopes where runs give only forces or Berry phases, impose symmetry and sum rules, find the modes, and apply Gonze and Lee's formulas."}, "caution": "Some of these results are doubtful; see the notes after them.", "structure": {"cell": {"a": 8.215, "b": 2.947, "c": 4.806}, "sites": [["Cu", "2a", 0, 0, 0], ["Ge", "2f", 0.25, 0.5, 0.437], ["O", "2e", 0.25, 0, 0.6448], ["O", "4j", 0.0779, 0.5, 0.2247]], "relaxed_in": "r²SCAN+U+rVV10 (U = 3 eV on Cu)", "starting_structure": "a measured one from the Crystallography Open Database"}, "values": {"electronic_permittivity": "3.51 (in HSE06, on the structure from r²SCAN+U+rVV10)", "static_permittivity": 7.1, "refractive_index": "1.874 (in HSE06, on the structure from r²SCAN+U+rVV10)", "birefringence": "0.148 (in HSE06, on the structure from r²SCAN+U+rVV10)", "lowest_optical_vibration_at_Γ_in_cm⁻¹": "58 (in r²SCAN+U+rVV10)", "highest_vibration_at_Γ_without_the_longitudinal_shift_in_cm⁻¹": "865 (in r²SCAN+U+rVV10)", "highest_vibration_at_Γ_with_the_longitudinal_shift_in_cm⁻¹": 871}, "notes_on_the_results": {"notes": ["Our DFT code calculated the vibrations at Γ and the Born charges in r²SCAN+U+rVV10, from the forces and the Berry phases with atoms moved, for the relaxed crystal, in its magnetic order. Perturbation theory here doesn't take that functional with spin, so the electronic permittivity is HSE06's, on the same structure. The field's k-mesh was a little too coarse. So the response is corrected by half of the change that PBEsol+U shows from that mesh to a converged one, since HSE06's electronic permittivity changed by about that share in our tests. Uncorrected, its mean is 3.50. In our tests HSE06's electronic permittivity was 5% below the measured one in MnO, and 7 to 25% below PBEsol+U's in four oxides.", "Electronic permittivity ε∞, with the ions held: 3.32 along a, 3.88 along b and 3.34 along c, with a mean of 3.51. Well below the gap and above the vibrations, the mean gives a refractive index of 1.874, and the birefringence is 0.148.", "Born charges in e, as means over directions: Cu +1.95 (principal values +1.38, +2.02 and +2.44), Ge +3.40 (principal values +2.91, +3.60 and +3.68), O1 −1.89 (principal values −2.57, −1.68 and −1.43), O2 −1.73 (principal values −2.30, −1.74 and −1.14).", "Static permittivity, with the ions free and the cell held: 7.98 along a, 6.82 along b and 6.35 along c, with a mean of 7.05. Of the 3.54 that the ions add to the mean, 0.74 comes from the vibration at 196 cm⁻¹ (kinetic energy 56% O and 41% Cu), 0.66 from that at 527 cm⁻¹ (73% O and 25% Cu) and 0.49 from that at 320 cm⁻¹ (53% O and 46% Cu). The lowest vibration that adds 0.1 or more is at 128 cm⁻¹ (87% Cu), and adds 0.14. The polar vibrations' mean frequency, weighted by what each adds and taken over inverse squares, is 273 cm⁻¹.", "Optical vibrations at Γ, without the longitudinal shift, run from 58 to 865 cm⁻¹, and number 27. The lowest one's kinetic energy is 63% Cu and 28% O, and the highest one's 86% O and 14% Ge. With the field that a long polar wave brings, the highest frequency in any direction is 871 cm⁻¹.", "For comparison, the crystal was relaxed again and calculated wholly in PBEsol, with a U of 7 eV on Cu, without dispersion forces. Its volume there is 3.7% larger. That gives a mean electronic permittivity of 4.12 and a static one of 7.68, with the lowest vibration at 33 cm⁻¹."], "on_the_method": {"caveats": ["Our DFT code calculated the vibrations at Γ and the Born charges in r²SCAN+U+rVV10, from the forces and the Berry phases with atoms moved, for the relaxed crystal, in its magnetic order. Perturbation theory here doesn't take that functional with spin, so the electronic permittivity is HSE06's, on the same structure. The field's k-mesh was a little too coarse. So the response is corrected by half of the change that PBEsol+U shows from that mesh to a converged one, since HSE06's electronic permittivity changed by about that share in our tests. Uncorrected, its mean is 3.50. In our tests HSE06's electronic permittivity was 5% below the measured one in MnO, and 7 to 25% below PBEsol+U's in four oxides."]}}, "run_times": {"this_calculation": ["Our DFT code, r²SCAN+U+rVV10 finite-difference Γ-point phonons with their ground state (20 atoms, 72 k-points, spin-polarised): 27 min on 16 vCPUs (AMD EPYC).", "Our DFT code, r²SCAN+U+rVV10 single point with Berry-phase polarisation, 13 runs (20 atoms, 120 k-points, spin-polarised): 60 s to 7.6 min each on 16 vCPUs, summing to 34 min.", "Our DFT code, HSE06 single point (20 atoms, 24 k-points, spin-polarised): 72 s on 16 vCPUs (AMD EPYC).", "Our DFT code, HSE06 DFPT permittivity and Born charges with their ground state (20 atoms, 24 k-points, spin-polarised): 29 min on 32 vCPUs (AMD EPYC).", "Our DFT code, PBEsol+U single point, 6 runs (20 atoms, spin-polarised): from 12 s (24 k-points, light settings) to 89 s (180 k-points) on 4 vCPUs (Intel Xeon), summing to 3.7 min.", "Our DFT code, PBEsol+U search for the lowest filling of the orbitals, 3 runs (20 atoms, 12 k-points, spin-polarised, light settings): 8 to 15 s each on 4 vCPUs (Intel Xeon), summing to 31 s.", "Our DFT code, PBEsol+U single point with band energies, 6 runs (20 atoms, 180 k-points, spin-polarised): from 12 s (bands at 17 k-points) to 37 s (bands at 69 k-points) on 16 vCPUs, summing to 2.2 min.", "Our DFT code, PBEsol+U DFPT permittivity and Born charges with their ground state, 2 runs (20 atoms, spin-polarised): 56 s (24 k-points) and 2.4 min (72 k-points, 288-point k-mesh for the field's response in a reduced basis) on 16 vCPUs (AMD EPYC).", "Our DFT code, PBEsol+U relaxation, 2 runs (20 atoms, spin-polarised): 27 s (180 k-points, 2 steps) and 52 s (54 k-points, 11 steps) on 16 vCPUs (AMD EPYC).", "Our DFT code, PBEsol+U DFPT Γ-point phonons, permittivity and Born charges with their ground state (20 atoms, 72 k-points, 288-point k-mesh for the field's response in a reduced basis, spin-polarised): 12 min on 16 vCPUs (AMD EPYC).", "Together these used 38 vCPU-hours."]}}